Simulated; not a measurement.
{"formula": "Y6WO12", "space_group": "R-3", "property": "core-level shift in X-ray photoemission", "of": {"line": "W 4f", "reference": "tungsten, in space group 229"}, "method": {"name": "r²SCAN without spin–orbit coupling, with a core electron taken out of one atom in a supercell of 38 atoms, and the valence electrons relaxed (ΔSCF). Our own script subtracts the reference crystal's result", "program": "VASP 6.6.1, with our DFT code and pydefect 0.10.1 for a charged supercell's images", "known_error": "In our tests on 16 lines of oxides with a gap, 11 shifts were 0.4 to 1.5 eV above the measured ones, by 1.1 on average, and the others, which were Ti's and those of the narrow-gap Bi₂O₂Se, were up to 0.8 below them."}, "notes": ["The hole leaves the supercell charged. The screening part includes a correction of +0.61 eV for its periodic images, with the electrons' permittivity of 4.1 to 4.3 that our DFT code gives in r²SCAN.", "Counted from the valence band's top, as the known error's measurements of such crystals are too, a shift tells as much of that top as of the atom's charge. Counted from the Fermi level, as most spectra are, the line would lie higher by up to that top's real distance from the conduction band. The top is r²SCAN's, whose error differs between kinds of state, so a small shift between two crystals with unlike tops may be the functional's.", "A positive shift is a higher binding energy than the reference's. The initial-state part is from the level's depth in the ground state, and the screening part is positive where the hole is screened less well than in the reference. Satellites, vibrations and surfaces are left out.", "The level's depth is from the crystal's own cell, and the screening part from two runs of the supercell with the same settings, with the hole and without. There the hole's atom is a species of its own, and the others may have softer PAW files.", "The reference was calculated at its measured structure.", "The remaining notes are on the crystal's structure and ground state.", "In a wide-gap oxide of Ti, V, Nb, Ta, Mo or W, the gap in r²SCAN is typically 0 to 15% below the measured edge of absorption, by our tests."], "structure": {"cell": {"a": 9.762, "c": 9.324}, "sites": [["Y", "18f", 0.0419, 0.2545, 0.6439], ["W", "3a", 0, 0, 0], ["O", "18f", 0.0318, 0.2234, 0.4002], ["O", "18f", 0.0374, 0.1824, 0.8878]], "relaxed_in": "r²SCAN", "starting_structure": "a measured one from the Crystallography Open Database"}, "values": {"binding_energy_from_the_valence_band_top_eV": 33.48, "binding_energy_shift_eV": 2.08, "initial_state_part_eV": 0.61, "screening_part_eV": 1.47, "counted_from": "the valence band's top", "reference_counted_from": "the Fermi level"}, "ground_state": {"method": "r²SCAN", "program": "our DFT code", "energy_above_hull_meV_per_atom": 0, "magnetic_order": "none"}, "run_times": {"this_property": ["Our DFT code, r²SCAN DFPT permittivity and Born charges with their ground state (19 atoms, 54 k-points, 54-point k-mesh for the density and further k-points of its own for the field's response): 11 s on 16 vCPUs (AMD EPYC).", "pydefect, image-charge correction: 2 s on 4 vCPUs (Intel Xeon).", "Its runs, timed or not, include those on its reference."]}}